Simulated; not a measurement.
{"formula": "AcSbOSe2", "space_group": "P4/nmm", "property": "one free layer's structure and bands, and the energy to peel it off the crystal", "method": {"name": "r²SCAN+rVV10, with HSE06 for the gap that is marked so", "program": "dft", "known_error": "In our tests its exfoliation energies lay within the wide scatter of measurements for three crystals and 35% under the one measurement for a fourth, the gaps of 11 monolayers were on average a fifth narrower than tunnelling spectra give on a substrate (which itself narrows them), and the ionisation energies of three dichalcogenides were within 0.15 eV of the usual values on a substrate, so that with the narrow gaps their affinities came out 0.4 to 0.6 eV too large, while wide-gap BN's ionisation energy was 1.5 eV too small. Those tests were all without HSE06."}, "notes": ["The layer's other figures leave out spin–orbit coupling.", "The layer was relaxed with about 14 Å of vacuum between its images, keeping its symmetry, and wasn't tested for distortions or unstable vibrations. Its cell is converged to about 0.3% by its stress, with any steps made between relaxations in fixed cells.", "The space group and the ground state are the bulk crystal's, as are the sizes of the errors in the later notes, though their warnings about the method hold for the layer too.", "The remaining notes are on the crystal's structure and ground state.", "With spin–orbit coupling a gap in r²SCAN+rVV10 is usually too narrow, so it needn't be nearer the real one than the gap without."], "caution": "Some of these results are doubtful; see the notes after them.", "structure": {"free_layer": {"layer_group_in_its_standard_setting": "p4/nmm", "cell": {"a": 4.144, "b": 4.144, "gamma": 90.0}, "columns": ["element", "x", "y", "height_Å"], "atoms": [["Ac", 0.5, 0.5, -1.321], ["Ac", 0.0, 0.0, 1.321], ["Sb", 0.0, 0.0, -5.39], ["Sb", 0.5, 0.5, 5.39], ["O", 0.0, 0.5, 0.0], ["O", 0.5, 0.0, 0.0], ["Se", 0.5, 0.5, -5.706], ["Se", 0.0, 0.0, -2.883], ["Se", 0.5, 0.5, 2.883], ["Se", 0.0, 0.0, 5.706]], "relaxed_in": "r²SCAN+rVV10"}, "bulk_crystal": {"origin_choice": 2, "cell": {"a": 4.153, "c": 14.542}, "sites": [["Ac", "2c", 0.25, 0.25, 0.0905], ["Sb", "2c", 0.25, 0.25, 0.6279], ["O", "2a", 0.75, 0.25, 0], ["Se", "2c", 0.25, 0.25, 0.3911], ["Se", "2c", 0.25, 0.25, 0.8015]], "relaxed_in": "r²SCAN+rVV10", "starting_structure": "a calculated one from the Alexandria database"}}, "values": {"exfoliation_energy_meV_per_Å2": 30.8, "exfoliation_energy_meV_per_atom": 53, "layer_band_gap_eV": 0.23, "layer_gap_is_direct": true, "layer_valence_top_at": "X", "layer_conduction_bottom_at": "X", "layer_band_gap_hse06_eV": 0.37, "layer_band_gap_with_spin_orbit_eV": 0.1, "layer_ionisation_energy_eV": 5.16, "layer_electron_affinity_eV": 4.93, "layer_magnetic_order": "none", "layer_thickness_between_outermost_nuclei_Å": 11.41, "layer_strain_when_freed_percent": -0.2, "layer_spacing_in_the_crystal_Å": 14.54, "shortest_contact_between_layers_Å": 3.44}, "ground_state": {"method": "r²SCAN+rVV10", "program": "dft", "energy_above_hull_meV_per_atom": 0, "magnetic_order": "none"}, "notes_on_the_results": {"notes": ["Where the edges lie is less sure than the gap, since other valleys may come close.", "In HSE06, by the DFT code, at the same positions and without spin–orbit coupling, the layer's gap is 0.37 eV, direct or nearly so. The crystal's gap in HSE06 is 0.25 eV.", "In the DFT code's r²SCAN+rVV10, the layer's gap is 0.10 eV with spin–orbit coupling and 0.23 eV without. The gaps alone don't show whether it has inverted the bands.", "The shortest contact between the crystal's layers is Sb–Se, which may be partly a chemical bond, unlike those in the van der Waals crystals of our tests.", "The remaining notes are on the crystal's structure and ground state.", "In r²SCAN+rVV10, a gap as narrow as this crystal's is often half the real one, or less."]}, "run_times": {"this_property": ["r²SCAN+rVV10 single point, 10 runs (10 atoms): from 31 s (36 k-points, cell with vacuum) to 2.6 min (64 k-points, spin-polarised, cell with vacuum) on 4 vCPUs (Intel Xeon), summing to 15 min.", "r²SCAN+rVV10 single point (10 atoms, 192 k-points): 9 s on 16 vCPUs (AMD EPYC).", "r²SCAN+rVV10 relaxation in a fixed cell, 3 runs (10 atoms, 64 k-points, cell with vacuum): from 47 s (4 steps) to 74 s (5 steps) on 16 vCPUs (Intel Xeon), summing to 3.2 min.", "r²SCAN+rVV10 single point with band energies, 4 runs (10 atoms, 64 k-points, cell with vacuum): from 21 s (bands at 39 k-points) to 47 s (bands at 57 k-points) on 16 vCPUs (Intel Xeon), summing to 1.9 min.", "r²SCAN+rVV10 single point with band energies, 8 runs (10 atoms, 64 k-points, cell with vacuum): from 37 s to 72 s (both of those: bands at 7 k-points) on 4 vCPUs (Intel Xeon), summing to 7.7 min.", "HSE06 single point with band energies, 8 runs (10 atoms): from 29 s (36 k-points, bands at 2 k-points, cell with vacuum) to 60 s (98 k-points, bands at 3 k-points) on 32 vCPUs (Intel Xeon), summing to 6.0 min.", "r²SCAN+rVV10+SOC single point with band energies, 2 runs (10 atoms, 36 k-points, cell with vacuum): 35 s (bands at 12 k-points) and 2.3 min (with a search for the band edges over many further k-points) on 16 vCPUs (AMD EPYC).", "Together these used 6.9 vCPU-hours."]}}